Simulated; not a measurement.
{"subject": "a clean grain boundary", "material": "Ir (fcc)", "boundary": "Σ13 (111) twist boundary", "method": "Plane-wave PAW DFT in our DFT code, at 0 K, without vibrations or spin–orbit coupling. The cell is a periodic bicrystal of 156 atoms, with two equivalent boundaries about 13 Å apart. r²SCAN relaxed its atoms (to 0.01 eV/Å, from a shaken start in place of the program's test for saddles) and its third vector, with the other two held at r²SCAN's bulk lattice. The boundary's energy is the bicrystal's excess over the perfect crystal, on the same k-points in the plane. The work of separation is the energy to part one boundary into two faces in the same repeat, so it has no plastic work and no larger reconstruction. The faces are as the cut leaves them, and may keep part of the boundary. r²SCAN relaxed the faces on a coarser mesh, and their energy is on the bicrystal's. The values in PBEsol and RPBE are single points on r²SCAN's structures, scaled evenly to each method's own bulk volume. The bicrystal's mesh has 50 k-points, a Gaussian smearing of 0.15 eV is extrapolated to none, and the smooth cutoff's middle is 570 eV in r²SCAN, 450 eV in PBEsol and 450 eV in RPBE. The search for lower electronic states was on for these energies.", "search": "Potentials only proposed the structures. 1,908 trials, many with annealing, varied the grains' slide and the boundary's number of atoms, in one coincidence cell alone. Most ran on the learned potential NEP89, and the learned potential PET-MAD ranked the best. The first two searches, which were independent, ended on the same energy. r²SCAN relaxed 4 candidates, and this is the lowest that ended soundly, or the simplest within 0.003 J/m² plus 0.7% of it. The cut is the weakest that the potential found among 125 flat and wavy ones.", "lab_check": "This sort missed its lab check, of clean boundaries in metals. The median of three of our higher-energy boundaries stood for a polycrystal. The energies were measured hot, and ours are at 0 K. Works of separation are unchecked.", "our_tests": "These are of samples from all our crystals. Of 62 boundaries searched again, about three times as long and from other seeds, 4 fell by 3 to 5% in energy and no other by over 1%. In 30, grains 1.7 times as thick changed the energy by 1.3% on average (at most 6.5%), and the excess volume by 0.03 Å (10% of its mean). Relaxing 13 again, with no symmetry and the program's own tolerances and test for saddles, left 12 within 0.5%, while one grain of the other transformed. On six, VASP's r²SCAN was within 3% of our DFT code's in the work of separation, and in the energy within 4%, or 0.003 J/m² for a twin of 0.02.", "geometry": {"disorientation_deg": 27.8, "lower_grain's_directions": {"x": "[4-3-1]", "y": "[25-7]"}, "r²SCAN_lattice_constants_A": [3.845, 3.845, 3.845], "in_series": ["twist on (111), at 27.8° (the twist angle)"]}, "boundary_energy_J_m2": {"r²SCAN": 0.92, "PBEsol": 0.961, "RPBE": 0.828}, "work_of_separation_J_m2": {"r²SCAN": 4.16, "PBEsol": 4.44, "RPBE": 3.38}, "agreement": "The methods agree on the sign of the boundary's energy, and span 14% of r²SCAN's value. The methods agree on the sign of the work of separation, and span 25% of r²SCAN's value.", "r²SCAN_plain_faces": {"about": "r²SCAN relaxed the perfect crystal's slab, 14 Å thick or more and in its smallest repeat, at the flat cut on this plane that the potential found weakest. Where the grains' planes differ, it's the mean of their two slabs. The work to those faces is the work of that cleaving less the boundary's energy.", "work_of_cleaving_the_perfect_crystal_J_m2": 5.06, "work_of_separation_to_those_faces_J_m2": 4.14}, "r²SCAN_form": {"about": "A bond joins atoms within 3.28 Å. An atom is disturbed if its nearest shells, of twelve or more atoms, lie, as a root mean square, over a tenth of the shortest bond from their places in either grain. A hole's radius is the distance from its middle to the nearest nucleus. Counts are for one boundary.", "excess_volume_A3_per_A2": 0.13, "repeat_in_coincidence_cells": 1, "repeat's_area_A2": 83.2, "the_boundary's_plane_is": "no mirror or glide plane", "disturbed_atoms_per_nm2": 31.2, "net_bonds_missing_per_nm2": 10.8, "bonds_cut_in_separation_per_nm2": 36.0, "shortest_distances_A": {"bicrystal": {"Ir–Ir": 2.54}, "bulk": {"Ir–Ir": 2.72}}, "roomiest_hole's_radius_A": {"bicrystal": 2.0, "bulk": 1.92}}, "r²SCAN_sites": {"about": "The 5 most disturbed of the boundary's unlike sites, and then the bulk's.", "columns": ["element", "height_over_the_boundary_A", "in_each_repeat", "bonds", "shortest_bond_A", "mean_bond_A", "voronoi_volume_A3", "bader_charge_e"], "rows": [["Ir", 1.21, 6, 12, 2.59, 2.77, 14.7, -0.01], ["Ir", 1.25, 6, 10, 2.54, 2.69, 14.8, 0.0], ["Ir", 1.22, 6, 11, 2.63, 2.7, 14.4, 0.0], ["Ir", 1.06, 2, 12, 2.73, 2.76, 14.8, -0.05], ["Ir", 1.13, 6, 12, 2.64, 2.75, 14.7, -0.03], ["Ir", "bulk", null, 12, 2.72, 2.72, 14.2, 0.0]]}, "r²SCAN_other_forms": [{"repeat_in_coincidence_cells": 1, "boundary_energy_J_m2": 1.147, "excess_volume_A3_per_A2": 0.13}], "r²SCAN_structure": {"about": "The relaxed bicrystal, in Cartesian Å. One boundary lies at z = 13.45, and the other at about 0.", "cell": [[9.803, 0.0, 0.0], [4.901, 8.489, 0.0], [2.998, 3.076, 26.903]], "atoms": ["Ir 3.96 4.68 1.06", "Ir 2.05 2.70 1.12", "Ir 13.01 7.32 1.12", "Ir 6.63 4.02 1.13", "Ir 9.21 3.41 1.20", "Ir 10.03 0.76 1.21", "Ir 7.34 1.38 1.21", "Ir 10.34 7.94 1.22", "Ir 7.75 8.58 1.22", "Ir 8.49 6.01 1.22", "Ir 11.11 5.34 1.25", "Ir 4.72 2.06 1.25", "Ir 5.85 6.65 1.25", "Ir 12.27 4.23 3.37", "Ir 5.09 3.61 3.38", "Ir 4.32 6.20 3.38", "Ir 10.36 2.30 3.38", "Ir 7.72 2.93 3.39", "Ir 13.40 8.81 3.39", "Ir 3.20 1.64 3.39", "Ir 11.51 6.86 3.39", "Ir 6.97 5.54 3.40", "Ir 9.61 4.90 3.40", "Ir 5.84 0.98 3.41", "Ir 6.23 8.16 3.41", "Ir 8.86 7.51 3.44", "Ir 10.75 3.81 5.60", "Ir 6.22 2.51 5.61", "Ir 3.58 3.16 5.61", "Ir 8.86 1.85 5.61", "Ir 12.63 5.76 5.61", "Ir 11.88 8.38 5.61", "Ir 14.52 7.73 5.61", "Ir 8.11 4.45 5.61", "Ir 1.69 1.21 5.62", "Ir 5.46 5.12 5.62", "Ir 10.00 6.42 5.62", "Ir 9.24 9.04 5.62", "Ir 7.35 7.06 5.63", "Ir 7.36 1.42 7.82", "Ir 10.37 7.94 7.83", "Ir 4.70 2.07 7.83", "Ir 9.24 3.37 7.83", "Ir 6.60 4.03 7.84", "Ir 13.01 7.28 7.83", "Ir 14.89 9.25 7.84", "Ir 7.72 8.60 7.84", "Ir 5.84 6.64 7.84", "Ir 2.08 2.72 7.84", "Ir 11.12 5.33 7.84", "Ir 8.49 5.98 7.84", "Ir 3.96 4.68 7.85", "Ir 10.75 9.47 10.01", "Ir 13.38 8.82 10.04", "Ir 8.86 7.51 10.04", "Ir 5.09 3.59 10.05", "Ir 7.73 2.95 10.05", "Ir 11.50 6.85 10.06", "Ir 3.20 1.63 10.06", "Ir 6.20 8.17 10.06", "Ir 4.34 6.19 10.07", "Ir 6.98 5.56 10.06", "Ir 10.38 2.29 10.07", "Ir 9.61 4.88 10.07", "Ir 12.24 4.25 10.08", "Ir 8.85 1.84 12.20", "Ir 9.99 6.43 12.20", "Ir 3.59 3.15 12.20", "Ir 11.86 8.40 12.23", "Ir 6.22 2.48 12.23", "Ir 9.26 9.04 12.23", "Ir 7.37 7.11 12.24", "Ir 14.48 7.73 12.24", "Ir 5.49 5.08 12.25", "Ir 8.08 4.47 12.32", "Ir 6.60 9.66 12.33", "Ir 12.66 5.79 12.33", "Ir 10.74 3.81 12.39", "Ir 10.74 9.48 14.51", "Ir 6.59 3.64 14.57", "Ir 8.07 8.82 14.57", "Ir 12.65 7.50 14.58", "Ir 4.66 5.57 14.66", "Ir 5.48 8.21 14.66", "Ir 7.36 6.19 14.66", "Ir 9.26 4.25 14.67", "Ir 11.11 2.32 14.67", "Ir 11.85 4.89 14.67", "Ir 13.39 10.14 14.70", "Ir 9.98 6.86 14.70", "Ir 3.94 2.96 14.71", "Ir 12.23 9.04 16.82", "Ir 5.47 2.51 16.82", "Ir 9.60 8.41 16.82", "Ir 6.20 5.13 16.84", "Ir 14.13 7.10 16.84", "Ir 6.98 7.73 16.84", "Ir 8.09 3.17 16.84", "Ir 7.72 10.35 16.85", "Ir 11.49 6.44 16.85", "Ir 14.88 9.70 16.85", "Ir 8.85 5.78 16.86", "Ir 3.57 4.48 16.86", "Ir 10.74 3.82 16.90", "Ir 13.75 8.61 19.06", "Ir 8.48 7.31 19.06", "Ir 11.87 10.57 19.06", "Ir 9.23 9.92 19.06", "Ir 5.08 4.04 19.06", "Ir 7.71 4.69 19.06", "Ir 11.11 7.96 19.06", "Ir 5.83 6.65 19.06", "Ir 6.59 9.26 19.06", "Ir 13.00 6.01 19.07", "Ir 9.59 2.73 19.08", "Ir 12.26 3.38 19.08", "Ir 10.36 5.35 19.08", "Ir 15.25 8.18 21.27", "Ir 7.34 6.21 21.27", "Ir 8.11 8.84 21.28", "Ir 4.70 5.56 21.28", "Ir 16.01 10.79 21.29", "Ir 11.87 4.91 21.29", "Ir 9.99 6.87 21.29", "Ir 6.59 3.60 21.29", "Ir 13.37 10.14 21.29", "Ir 10.74 9.49 21.29", "Ir 12.62 7.53 21.29", "Ir 9.23 4.26 21.29", "Ir 3.95 2.95 21.30", "Ir 6.96 7.74 23.46", "Ir 14.13 7.09 23.49", "Ir 8.85 5.79 23.50", "Ir 7.72 10.35 23.50", "Ir 6.21 5.13 23.51", "Ir 14.88 9.70 23.51", "Ir 9.61 8.39 23.51", "Ir 10.73 3.84 23.51", "Ir 13.37 4.46 23.51", "Ir 11.50 6.44 23.52", "Ir 8.10 3.15 23.53", "Ir 12.23 9.05 23.53", "Ir 10.37 11.02 23.53", "Ir 13.76 8.60 25.65", "Ir 7.72 4.70 25.65", "Ir 9.22 9.92 25.65", "Ir 5.86 6.67 25.68", "Ir 6.59 9.24 25.68", "Ir 8.45 7.32 25.68", "Ir 10.34 5.38 25.69", "Ir 12.22 3.36 25.69", "Ir 13.04 6.00 25.69", "Ir 5.06 4.06 25.78", "Ir 14.53 11.24 25.78", "Ir 11.11 7.93 25.79", "Ir 11.87 10.57 25.84"]}, "run_times": ["search for the boundary's low forms, on the learned potential NEP89 (in LAMMPS) and the learned potential PET-MAD, 2 runs: 529 to 567 s each on 16 vCPUs (AMD EPYC, Intel Xeon).", "r²SCAN relaxation of the bulk, in our DFT code (1 atoms): 14 s on 16 vCPUs (AMD EPYC).", "r²SCAN relaxation of one form of the boundary, with single points of it and of the perfect crystal, in our DFT code, 4 runs (156 to 169 atoms): 595 to 778 s each on 32 vCPUs (AMD EPYC).", "r²SCAN single points of the bicrystal and the perfect crystal, in our DFT code, in which at least one calculation stopped for want of memory: 8,885 s on 32 vCPUs (Intel Xeon).", "r²SCAN single points of the bicrystal and the perfect crystal, in our DFT code, 2 runs (156 atoms): 175 to 176 s each on one H100.", "search for the weakest cut, on the learned potential PET-MAD (156 atoms): 112 s on 16 vCPUs (AMD EPYC).", "r²SCAN relaxation and single point of the cleaved cell, in our DFT code (156 atoms): 5,140 s on 32 vCPUs (Intel Xeon).", "PBEsol relaxation of the bulk, in our DFT code (1 atoms): 16 s on 16 vCPUs (AMD EPYC).", "PBEsol single points of the bicrystal and the perfect crystal, in our DFT code (156 atoms): 79 s on one H100.", "PBEsol single point of the cleaved cell, in our DFT code (156 atoms): 60 s on one H100.", "RPBE relaxation of the bulk, in our DFT code (1 atoms): 12 s on 16 vCPUs (AMD EPYC).", "RPBE single points of the bicrystal and the perfect crystal, in our DFT code (156 atoms): 50 s on one H100.", "RPBE single point of the cleaved cell, in our DFT code (156 atoms): 30 s on one H100.", "search for the perfect crystal's weakest flat cut, on the learned potential PET-MAD (7 atoms): 23 s on 8 vCPUs (AMD EPYC).", "r²SCAN relaxation and single point of the cleaved cell, in our DFT code (7 atoms): 121 s on 8 vCPUs (Intel Xeon)."]}